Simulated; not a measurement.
{"material": "A free film of tetragonal (P4₂/nmc) Hf0.5Zr0.5O2 with (110) faces, 8 layers of cations thick, at its crystal's own lattice, with 2 × (O replaced by 2 F) on each face of the cell", "series": ["A free film of tetragonal (P4₂/nmc) Hf0.5Zr0.5O2 with (110) faces, 8 layers of cations thick, at its crystal's own lattice, with both faces ended alike. What changes is the ending.", "A free film of tetragonal (P4₂/nmc) Hf0.5Zr0.5O2 with (110) faces, at its crystal's own lattice, with 2 × (O replaced by 2 F) on each face of the cell. What changes is the thickness.", "A free film of a compound in the phase tetragonal (P4₂/nmc) with (110) faces, 8 layers of cations thick, at its crystal's own lattice, with 2 × (O replaced by 2 F) on each face of the cell. What changes is the compound.", "A free film of Hf0.5Zr0.5O2 with faces that come from the fluorite cube's {100}, 8 layers of cations thick, at its crystal's own lattice, with 2 × (O replaced by 2 F) on each face of the cell. What changes is the phase and its face."], "method": "Plane-wave PAW DFT in VASP 6.6.1, with static nuclei and a 600 eV cutoff, on a neutral periodic film of Hf8Zr8O28F8 with 14 Å of vacuum and a dipole correction. It was cut from the crystal's r²SCAN+rVV10 structure (indexed on a cell of 3.580, 3.580 and 5.181 Å at 90.0°, 90.0° and 90.0°), with a face of 5.062 × 5.181 Å at 90.0°. Hf and Zr fill alternate planes, which cross the film. Energies are on a 2×2 k-mesh that is shifted off Γ. Levels are on a 2×2 one with Γ, which can miss a band's edge, and so are HSE06's energies, as differences from r²SCAN+rVV10's. One-shot HSE06 is HSE06's energy and levels on r²SCAN+rVV10's orbitals, without self-consistency. There is no vibrational energy, substrate or electrode. The learned potential PET-MAD, with an electrostatic term of ours, relaxed 589 arrangements of a face on 1 cut of the crystal, with the inside held, and then 39 whole films. It also relaxed 7 starts made from the forms that like films take at another thickness or strain, in a smaller cell or in a like compound, or from its own with Hf and Zr exchanged. With steps from PET-MAD, r²SCAN+rVV10 relaxed 4 structures, and this is the lowest that keeps the phase. The others ended -0.10, -0.87 and -0.87 eV from it. No larger cell was searched, and no other phase unless this film or a like one fell into it. Every atom was free, with no symmetry. The other functionals' values are single points on that structure and on its crystal's. By our own marks, a film keeps its phase if at most a twentieth of its middle layers' bonds break, as few are new, and as vectors they lie within 0.3 Å of the crystal's on average, and keep 40% of the differences between their lengths. A bond that moves by over 1.2 Å counts as broken. Though it passes these marks, we count 1 of its relaxed structures as having left the phase, since another phase seems to have grown in from a face: in a layer over 4.8 Å deep, a bond is broken for each cation, and the bonds lie over 0.3 Å from the crystal's on average.", "known_errors": ["We have no measured energy for this sort of ending.", "The crystals' ionisation energies in HSE06, one-shot or self-consistent, against 9 from photoemission on oxides and GaN: 7% off on average (our mark is 10%), and 3 are too large in size; the changes between them are 71% off (mark 50%), and 24 of 27 go the right way. This missed our marks.", "A search with twice the effort, from another seed, found a lower form, by over 0.02 J/m², in 3 of 34 films with an ending or moved ions that keep their phase. The largest gain was 0.09 J/m², or 8% of their mean surface energy.", "The records give the forms so found, but a film with no such start may have missed as much.", "In PBEsol, Quantum ESPRESSO's energies for each area differ from VASP's by 1.1% on average, in 82 of our bare films.", "On average over the 306 of our bare Hf0.5Zr0.5O2 films that had both, one-shot HSE06 differs from self-consistent HSE06 by 0.2% in the energy for each area, +0.05 eV (+0.6%) in the ionisation energy and +0.13 eV (+2.4%) in the gap."], "doubts": ["Some of these results are doubtful; see the notes after them."], "thickness_at_the_crystal's_density_nm": 2.02, "r²SCAN+rVV10_phase": "Of the 80 bonds that its middle has as cut, it has broken 0, and it has made 0 new. As vectors they lie 0.09 Å from the crystal's, and have 93% of the differences between their lengths. The coordination there is 6.7. So it keeps its phase. It is only metastable, as another film that was found lies 0.87 eV a cell (55 meV per cation) lower in r²SCAN+rVV10, at the same lattice. Of the 80 bonds that that one's middle has as cut, it has broken 16, and it has made 0 new. As vectors they lie 0.64 Å from the crystal's, and have 136% of the differences between their lengths. The coordination there is 6.8. So it has left its phase, as it was cut. Of the compound's crystals that we calculated, each turned and strained to fit, the nearest to its middle is monoclinic (P2₁/c), with the atoms a root-mean-square 0.04 Å off, and the next is antipolar orthorhombic (Pbca), at 0.38 Å.", "energies": {"about": "The film's energy over that of its crystal and the gases, for the area of its two faces, so it's their mean. The cell takes up 8 HF and gives off 4 H2O, as free molecules at 0 K.", "surface_energy_J_per_m2": {"r²SCAN+rVV10": -1.376, "r²SCAN": -1.527, "PBEsol": -1.263, "LDA": -1.418, "one-shot HSE06": -1.375, "HSE06": -1.377}, "the_compound's_usual_phase": "monoclinic (P2₁/c)", "the_film's_energy_over_that_phase's_crystal_and_the_gases_meV_per_cation": {"r²SCAN+rVV10": -186.7, "r²SCAN": -198.3, "PBEsol": -151.9, "LDA": -205.6, "one-shot HSE06": -155.4, "HSE06": -156.8}, "its_own_crystal's_part_of_that_meV_per_cation": {"r²SCAN+rVV10": 94.9, "r²SCAN": 114.1, "PBEsol": 106.6, "LDA": 84.7, "one-shot HSE06": 125.9, "HSE06": 124.8}, "coverage": "7.63 × (O replaced by 2 F) per nm²", "energy_of_the_change_from_the_bare_film_eV": {"for": "each (O replaced by 2 F)", "r²SCAN+rVV10": -2.813, "r²SCAN": -2.692, "PBEsol": -2.447, "LDA": -2.864, "one-shot HSE06": -2.456, "HSE06": -2.458, "methods_agree_on_the_sign": "yes"}}, "r²SCAN+rVV10_stress": {"about": "The film's stress beyond its crystal's, as the mean of its two faces. It's positive where a face would shrink, and x is along the cell's first axis.", "surface_stress_N_per_m": {"xx": 0.39, "yy": -1.57, "xy": 0.0}}, "levels_eV": {"the_top's_vacuum_over_the_bottom's": {"r²SCAN+rVV10": 0.0, "r²SCAN": 0.0, "PBEsol": 0.0, "LDA": 0.0, "HSE06": 0.0}, "about_the_edges": "Against the vacuum beside each face. The film's own edges are its last filled and first empty levels, wherever in the film they lie. The crystal's edges are those of the bulk, placed by the mean potential at the middle layers' cations, so they leave out surface states and confinement.", "the_film's_own_edges": {"r²SCAN+rVV10": {"top": {"ionisation_energy": 8.02, "electron_affinity": 3.3}, "bottom": {"ionisation_energy": 8.02, "electron_affinity": 3.3}, "gap": 4.72}, "one-shot HSE06": {"top": {"ionisation_energy": 8.79, "electron_affinity": 2.78}, "bottom": {"ionisation_energy": 8.79, "electron_affinity": 2.78}, "gap": 6.01}, "HSE06": {"top": {"ionisation_energy": 8.83, "electron_affinity": 2.93}, "bottom": {"ionisation_energy": 8.83, "electron_affinity": 2.93}, "gap": 5.9}}, "the_crystal's_edges": {"r²SCAN+rVV10": {"top": {"ionisation_energy": 8.28, "electron_affinity": 3.47}, "bottom": {"ionisation_energy": 8.28, "electron_affinity": 3.47}, "gap": 4.81}, "one-shot HSE06": {"top": {"ionisation_energy": 8.98, "electron_affinity": 2.95}, "bottom": {"ionisation_energy": 8.98, "electron_affinity": 2.95}, "gap": 6.03}, "HSE06": {"top": {"ionisation_energy": 9.04, "electron_affinity": 3.1}, "bottom": {"ionisation_energy": 9.04, "electron_affinity": 3.1}, "gap": 5.94}}, "change_in_the_crystal's_ionisation_energy_from_the_bare_film_as_the_faces'_mean": {"r²SCAN+rVV10": 0.29, "one-shot HSE06": 0.28, "HSE06": 0.35, "methods_agree_on_the_sign": "yes"}}, "r²SCAN+rVV10_structure": {"about": "Coordinations are Hoppe's effective ones, with their weighted bond lengths. An anion's charge is Bader's, with its hydrogens'. A face's anions are those down to 1.2 Å under its outer layer of cations.", "space_group_within_0.05_A": "P2", "its_cut_leaves_two_like_faces": true, "the_crystal": {"coordination": 6.7, "bond_A": 2.15, "bader_charge_e": 2.68, "anions": ["8 O on 4 cations at 2.22 Å, -1.34 e"]}, "layers_of_cations_from_the_top": {"coordination": [6.9, 6.6, 6.6, 6.7, 6.7, 6.6, 6.6, 6.9], "bond_A": [2.094, 2.136, 2.145, 2.15, 2.15, 2.145, 2.136, 2.094], "bader_charge_e": [2.77, 2.68, 2.68, 2.68, 2.68, 2.68, 2.68, 2.77]}, "spacings_between_them_A": [2.675, 2.479, 2.544, 2.529, 2.544, 2.48, 2.674], "their_changes_from_the_crystal's_percent": [5.7, -2.0, 0.5, -0.1, 0.5, -2.0, 5.7], "each_face's_anions_and_any_foreign_ones_inside": {"top": ["4 F on 2 cations at 2.11 Å, -0.74 e", "2 O on 3 cations at 2.10 Å, -1.32 e"], "bottom": ["4 F on 2 cations at 2.11 Å, -0.74 e", "2 O on 3 cations at 2.10 Å, -1.32 e"]}, "cell_A": [[5.062, 0.0, 0.0], [0.0, 5.181, 0.0], [0.0, 0.0, 34.3]], "fractional_positions": {"F": "0.1996 0.6884 0.7952; 0.6968 0.8156 0.7950; 0.2886 0.2145 0.7859; 0.7847 0.2987 0.7855; 0.7147 0.2980 0.2145; 0.2109 0.2136 0.2141; 0.8029 0.8148 0.2050; 0.3000 0.6875 0.2048", "Zr": "0.9963 0.9769 0.7614; 0.5136 0.0195 0.6835; 0.0004 0.9954 0.6110; 0.5025 0.0001 0.5369; 0.9972 0.9999 0.4631; 0.4993 0.9947 0.3890; 0.9861 0.0185 0.3165; 0.5034 0.9761 0.2386", "Hf": "0.4955 0.5322 0.7612; 0.0123 0.4836 0.6831; 0.4978 0.5063 0.6111; 0.0014 0.4954 0.5369; 0.4980 0.4952 0.4631; 0.0016 0.5055 0.3889; 0.4873 0.4828 0.3169; 0.0041 0.5313 0.2388", "O": "0.3294 0.8502 0.7299; 0.8265 0.6574 0.7290; 0.3536 0.3604 0.7134; 0.8584 0.1487 0.7130; 0.2708 0.7147 0.6503; 0.7710 0.7858 0.6502; 0.2560 0.2110 0.6456; 0.7555 0.2957 0.6453; 0.2587 0.7974 0.5750; 0.7583 0.6963 0.5748; 0.2639 0.3038 0.5727; 0.7651 0.1961 0.5724; 0.7498 0.7938 0.5000; 0.2498 0.1988 0.5000; 0.2498 0.6975 0.5000; 0.7499 0.2995 0.5000; 0.7346 0.1957 0.4276; 0.2358 0.3033 0.4272; 0.7413 0.6958 0.4252; 0.2409 0.7969 0.4250; 0.7442 0.2949 0.3547; 0.2437 0.2102 0.3544; 0.7286 0.7850 0.3499; 0.2288 0.7138 0.3497; 0.6414 0.1480 0.2869; 0.1462 0.3595 0.2866; 0.6733 0.6567 0.2710; 0.1704 0.8494 0.2701"}}, "notes_on_the_results": {"doubts": ["Any faces with which it leaves its phase are passed over, so its faces needn't be those that it has at other thicknesses.", "The bare film that its change counts from is only metastable, 0.56 J/m² over one that has left the phase, in r²SCAN+rVV10.", "No barrier towards the lower film was calculated, so this one may only rest on a shoulder on the way there."]}, "run_times": ["a crystal's r²SCAN+rVV10 relaxation in VASP, with steps from PET-MAD, 5 runs (12 to 24 atoms): 246 to 776 s each on 16 vCPUs (AMD EPYC, Intel Xeon).", "a search of the faces with the learned potential PET-MAD, 5 runs (48 to 52 atoms): 169 to 429 s each on 16 vCPUs (AMD EPYC, Intel Xeon).", "a film's r²SCAN+rVV10 relaxation in VASP, with steps from PET-MAD, 17 runs (48 to 52 atoms): 392 to 2,201 s each on 16 vCPUs (AMD EPYC, Intel Xeon).", "relaxations with the learned potential PET-MAD, 7 runs (48 to 52 atoms): 48 to 226 s each on 8 vCPUs (AMD EPYC, Intel Xeon).", "a film's single points in VASP, in r²SCAN+rVV10, r²SCAN, PBEsol and the LDA, with Bader's charges by critic2, 2 runs (48 to 52 atoms): 846 to 850 s each on 16 vCPUs (AMD EPYC, Intel Xeon).", "a film's one-shot HSE06 single point in VASP, after one in r²SCAN+rVV10, 2 runs (48 to 52 atoms): 832 to 988 s each on 16 vCPUs (AMD EPYC).", "a film's HSE06 single point in VASP, after one in r²SCAN+rVV10, 2 runs (48 to 52 atoms): 3,930 to 4,687 s each on 32 vCPUs (AMD EPYC, Intel Xeon).", "a crystal's single points in VASP, in r²SCAN+rVV10, r²SCAN, PBEsol and the LDA, with Bader's charges by critic2 (12 atoms): 136 s on 8 vCPUs (Intel Xeon).", "a crystal's one-shot HSE06 single point in VASP, after one in r²SCAN+rVV10, 3 runs (12 atoms): 97 to 210 s each on 8 vCPUs (AMD EPYC).", "a crystal's HSE06 single point in VASP, after one in r²SCAN+rVV10 (12 atoms): 750 s on 16 vCPUs (AMD EPYC).", "a crystal's single points in VASP, in r²SCAN+rVV10, r²SCAN, PBEsol and the LDA, with Bader's charges by critic2, 2 runs (12 atoms): 192 to 322 s each on 16 vCPUs (AMD EPYC).", "a crystal's HSE06 single point in VASP, after one in r²SCAN+rVV10, 2 runs (12 atoms): 929 to 1,123 s each on 32 vCPUs (AMD EPYC).", "a molecule's r²SCAN+rVV10 relaxation in VASP, and its single points in the other functionals, 2 runs (2 to 3 atoms): 457 to 496 s each on 16 vCPUs (AMD EPYC)."]}